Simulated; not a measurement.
{"formula": "C3H3KO3", "space_group": "P2_1/c", "property": "infrared spectrum", "method": {"name": "r²SCAN+rVV10, from the harmonic vibrations at Γ and the Born charges, with the response to a field in r²SCAN", "program": "dft", "known_error": "In our tests of r²SCAN on 200 measured infrared and Raman lines of 41 crystals, half of the frequencies were within 1.6% and nine in ten within 7%, soft ones worst, but no intensity was compared with a measurement."}, "notes": ["By symmetry, the optical modes are 30Ag + 30Bg, seen in Raman spectra alone; and 29Au + 28Bu, seen in infrared spectra alone.", "Only a few kinds of bond are examined in naming a mode's motion, so it may also stretch others.", "The lines are at their harmonic, transverse frequencies. Stability away from Γ wasn't calculated. Intensities are areas, averaged over directions and for a mole of the formula as it's written. A relative one has the largest as 100, and is null where symmetry forbids the line. Brackets give the direction of the field that is absorbed. Only the main shares of the kinetic energy are given.", "Harmonic stretches of bonds to H lie several per cent above the real ones.", "The remaining notes are on the crystal's structure and ground state.", "The gap in r²SCAN+rVV10 is typically 20 to 30% too narrow, by our tests."], "caution": "Some of these results are doubtful; see the notes after them.", "values": {"infrared_active_lines": 57, "strongest_line_cm-1": 1635, "its_intensity_km_per_mol": 855, "total_intensity_km_per_mol": 2117, "highest_polar_longitudinal_frequency_cm-1": 3134, "lines": [{"frequency_cm-1": 25, "symmetry": "Bg", "relative_intensity": null, "raman_active": true, "kinetic_energy": "O 43%, K 42%"}, {"frequency_cm-1": 27, "symmetry": "Au (∥ b)", "relative_intensity": 0, "raman_active": false, "kinetic_energy": "C 44%, O 33%, K 18%", "motion": "shifts C₃H₃O₃ groups"}, {"frequency_cm-1": 28, "symmetry": "Ag", "relative_intensity": null, "raman_active": true, "kinetic_energy": "O 41%, K 37%, C 21%", "motion": "shifts C₃H₃O₃ groups"}, {"frequency_cm-1": 38, "symmetry": "Bu (⊥ b)", "relative_intensity": 0, "raman_active": false, "kinetic_energy": "C 39%, O 37%, K 19%", "motion": "shifts C₃H₃O₃ groups"}, {"frequency_cm-1": 49, "symmetry": "Ag", "relative_intensity": null, "raman_active": true, "kinetic_energy": "O 43%, K 38%, C 19%", "motion": "shifts C₃H₃O₃ groups"}, {"frequency_cm-1": 50, "symmetry": "Bg", "relative_intensity": null, "raman_active": true, "kinetic_energy": "O 38%, K 32%, C 28%", "motion": "shifts C₃H₃O₃ groups"}, {"frequency_cm-1": 54, "symmetry": "Bg", "relative_intensity": null, "raman_active": true, "kinetic_energy": "O 43%, K 37%, C 19%", "motion": "shifts C₃H₃O₃ groups"}, {"frequency_cm-1": 60, "symmetry": "Au (∥ b)", "relative_intensity": 0, "raman_active": false, "kinetic_energy": "O 37%, C 34%, K 22%", "motion": "turns C₃H₃O₃ groups"}, {"frequency_cm-1": 64, "symmetry": "Bu (⊥ b)", "relative_intensity": 0, "raman_active": false, "kinetic_energy": "C 39%, O 27%, K 24%", "motion": "turns C₃H₃O₃ groups"}, {"frequency_cm-1": 72, "symmetry": "Ag", "relative_intensity": null, "raman_active": true, "kinetic_energy": "C 54%, O 23%, H 23%"}, {"frequency_cm-1": 73, "symmetry": "Bg", "relative_intensity": null, "raman_active": true, "kinetic_energy": "C 52%, O 26%, H 22%", "motion": "turns C₃H₃O₃ groups"}, {"frequency_cm-1": 76, "symmetry": "Au (∥ b)", "relative_intensity": 0, "raman_active": false, "kinetic_energy": "O 43%, C 35%"}, {"frequency_cm-1": 79, "symmetry": "Bu (⊥ b)", "relative_intensity": 0, "raman_active": false, "kinetic_energy": "O 55%, C 25%", "motion": "turns C₃H₃O₃ groups"}, {"frequency_cm-1": 88, "symmetry": "Ag", "relative_intensity": null, "raman_active": true, "kinetic_energy": "O 50%, C 32%", "motion": "turns C₃H₃O₃ groups"}, {"frequency_cm-1": 90, "symmetry": "Bg", "relative_intensity": null, "raman_active": true, "kinetic_energy": "O 51%, C 35%", "motion": "turns C₃H₃O₃ groups"}, {"frequency_cm-1": 95, "symmetry": "Ag", "relative_intensity": null, "raman_active": true, "kinetic_energy": "O 67%, C 24%", "motion": "turns C₃H₃O₃ groups"}, {"frequency_cm-1": 98, "symmetry": "Bg", "relative_intensity": null, "raman_active": true, "kinetic_energy": "O 59%, C 30%", "motion": "turns C₃H₃O₃ groups"}, {"frequency_cm-1": 101, "symmetry": "Au (∥ b)", "relative_intensity": 0, "raman_active": false, "kinetic_energy": "O 69%, C 20%", "motion": "turns C₃H₃O₃ groups"}, {"frequency_cm-1": 109, "symmetry": "Bu (⊥ b)", "relative_intensity": 0, "raman_active": false, "kinetic_energy": "O 64%, C 22%", "motion": "turns C₃H₃O₃ groups"}, {"frequency_cm-1": 114, "symmetry": "Au (∥ b)", "relative_intensity": 0, "raman_active": false, "kinetic_energy": "O 69%, C 22%"}, {"frequency_cm-1": 118, "symmetry": "Ag", "relative_intensity": null, "raman_active": true, "kinetic_energy": "K 51%, O 38%"}, {"frequency_cm-1": 120, "symmetry": "Au (∥ b)", "relative_intensity": 0, "raman_active": false, "kinetic_energy": "K 63%, O 25%"}, {"frequency_cm-1": 122, "symmetry": "Ag", "relative_intensity": null, "raman_active": true, "kinetic_energy": "O 62%, C 26%", "motion": "shifts C₃H₃O₃ groups"}, {"frequency_cm-1": 129, "symmetry": "Ag", "relative_intensity": null, "raman_active": true, "kinetic_energy": "K 46%, O 41%"}, {"frequency_cm-1": 129, "symmetry": "Au (∥ b)", "relative_intensity": 1, "raman_active": false, "kinetic_energy": "O 48%, K 42%"}, {"frequency_cm-1": 135, "symmetry": "Bu (⊥ b)", "relative_intensity": 2, "raman_active": false, "kinetic_energy": "O 76%, K 18%"}, {"frequency_cm-1": 136, "symmetry": "Bg", "relative_intensity": null, "raman_active": true, "kinetic_energy": "O 79%, K 17%"}, {"frequency_cm-1": 169, "symmetry": "Bu (⊥ b)", "relative_intensity": 6, "raman_active": false, "kinetic_energy": "K 64%, O 24%"}, {"frequency_cm-1": 174, "symmetry": "Bg", "relative_intensity": null, "raman_active": true, "kinetic_energy": "O 49%, K 42%"}, {"frequency_cm-1": 176, "symmetry": "Bu (⊥ b)", "relative_intensity": 3, "raman_active": false, "kinetic_energy": "O 57%, K 34%"}, {"frequency_cm-1": 182, "symmetry": "Ag", "relative_intensity": null, "raman_active": true, "kinetic_energy": "O 45%, K 40%"}, {"frequency_cm-1": 183, "symmetry": "Au (∥ b)", "relative_intensity": 1, "raman_active": false, "kinetic_energy": "O 47%, K 43%"}, {"frequency_cm-1": 188, "symmetry": "Bg", "relative_intensity": null, "raman_active": true, "kinetic_energy": "H 82%", "motion": "bends C₃H₃O₃ groups"}, {"frequency_cm-1": 189, "symmetry": "Ag", "relative_intensity": null, "raman_active": true, "kinetic_energy": "H 84%", "motion": "bends C₃H₃O₃ groups"}, {"frequency_cm-1": 195, "symmetry": "Bg", "relative_intensity": null, "raman_active": true, "kinetic_energy": "K 52%, O 34%"}, {"frequency_cm-1": 197, "symmetry": "Bu (⊥ b)", "relative_intensity": 2, "raman_active": false, "kinetic_energy": "K 43%, O 27%, H 24%"}, {"frequency_cm-1": 198, "symmetry": "Au (∥ b)", "relative_intensity": 4, "raman_active": false, "kinetic_energy": "K 41%, H 26%, O 26%"}, {"frequency_cm-1": 199, "symmetry": "Ag", "relative_intensity": null, "raman_active": true, "kinetic_energy": "K 58%, O 30%"}, {"frequency_cm-1": 201, "symmetry": "Au (∥ b)", "relative_intensity": 2, "raman_active": false, "kinetic_energy": "H 65%, K 18%", "motion": "bends C₃H₃O₃ groups"}, {"frequency_cm-1": 202, "symmetry": "Bg", "relative_intensity": null, "raman_active": true, "kinetic_energy": "K 61%, O 19%"}, {"frequency_cm-1": 202, "symmetry": "Bu (⊥ b)", "relative_intensity": 0, "raman_active": false, "kinetic_energy": "H 65%, K 22%", "motion": "bends C₃H₃O₃ groups"}, {"frequency_cm-1": 288, "symmetry": "Ag", "relative_intensity": null, "raman_active": true, "kinetic_energy": "O 53%, C 31%, H 16%", "motion": "bends C₃H₃O₃ groups"}, {"frequency_cm-1": 289, "symmetry": "Bg", "relative_intensity": null, "raman_active": true, "kinetic_energy": "O 51%, C 32%, H 16%", "motion": "bends C₃H₃O₃ groups"}, {"frequency_cm-1": 292, "symmetry": "Bu (⊥ b)", "relative_intensity": 2, "raman_active": false, "kinetic_energy": "O 46%, C 35%, H 18%", "motion": "bends C₃H₃O₃ groups"}, {"frequency_cm-1": 296, "symmetry": "Au (∥ b)", "relative_intensity": 0, "raman_active": false, "kinetic_energy": "O 51%, C 32%, H 17%", "motion": "bends C₃H₃O₃ groups"}, {"frequency_cm-1": 368, "symmetry": "Ag", "relative_intensity": null, "raman_active": true, "kinetic_energy": "C 46%, O 37%, H 16%", "motion": "bends C₃H₃O₃ groups"}, {"frequency_cm-1": 370, "symmetry": "Bg", "relative_intensity": null, "raman_active": true, "kinetic_energy": "C 46%, O 37%, H 16%", "motion": "bends C₃H₃O₃ groups"}, {"frequency_cm-1": 371, "symmetry": "Bu (⊥ b)", "relative_intensity": 4, "raman_active": false, "kinetic_energy": "C 46%, O 38%, H 15%", "motion": "bends C₃H₃O₃ groups"}, {"frequency_cm-1": 371, "symmetry": "Au (∥ b)", "relative_intensity": 0, "raman_active": false, "kinetic_energy": "C 47%, O 37%, H 16%", "motion": "bends C₃H₃O₃ groups"}, {"frequency_cm-1": 420, "symmetry": "Au (∥ b)", "relative_intensity": 0, "raman_active": false, "kinetic_energy": "O 75%, C 17%", "motion": "bends C₃H₃O₃ groups"}, {"frequency_cm-1": 421, "symmetry": "Bu (⊥ b)", "relative_intensity": 2, "raman_active": false, "kinetic_energy": "O 76%, C 17%", "motion": "bends C₃H₃O₃ groups"}, {"frequency_cm-1": 424, "symmetry": "Ag", "relative_intensity": null, "raman_active": true, "kinetic_energy": "O 74%, C 18%", "motion": "bends C₃H₃O₃ groups"}, {"frequency_cm-1": 426, "symmetry": "Bg", "relative_intensity": null, "raman_active": true, "kinetic_energy": "O 74%, C 17%", "motion": "bends C₃H₃O₃ groups"}, {"frequency_cm-1": 548, "symmetry": "Ag", "relative_intensity": null, "raman_active": true, "kinetic_energy": "O 49%, C 33%, H 17%", "motion": "bends C₃H₃O₃ groups"}, {"frequency_cm-1": 549, "symmetry": "Bg", "relative_intensity": null, "raman_active": true, "kinetic_energy": "O 49%, C 34%, H 17%", "motion": "bends C₃H₃O₃ groups"}, {"frequency_cm-1": 551, "symmetry": "Au (∥ b)", "relative_intensity": 0, "raman_active": false, "kinetic_energy": "O 48%, C 34%, H 17%", "motion": "bends C₃H₃O₃ groups"}, {"frequency_cm-1": 551, "symmetry": "Bu (⊥ b)", "relative_intensity": 0, "raman_active": false, "kinetic_energy": "O 48%, C 34%, H 18%", "motion": "bends C₃H₃O₃ groups"}, {"frequency_cm-1": 630, "symmetry": "Bu (⊥ b)", "relative_intensity": 6, "raman_active": false, "kinetic_energy": "C 48%, O 34%, H 17%", "motion": "bends C₃H₃O₃ groups"}, {"frequency_cm-1": 634, "symmetry": "Ag", "relative_intensity": null, "raman_active": true, "kinetic_energy": "C 48%, O 34%, H 18%", "motion": "bends C₃H₃O₃ groups"}, {"frequency_cm-1": 635, "symmetry": "Bg", "relative_intensity": null, "raman_active": true, "kinetic_energy": "C 48%, O 34%, H 18%", "motion": "bends C₃H₃O₃ groups"}, {"frequency_cm-1": 636, "symmetry": "Au (∥ b)", "relative_intensity": 0, "raman_active": false, "kinetic_energy": "C 48%, O 35%, H 17%", "motion": "bends C₃H₃O₃ groups"}, {"frequency_cm-1": 738, "symmetry": "Ag", "relative_intensity": null, "raman_active": true, "kinetic_energy": "C 65%, H 25%", "motion": "bends C₃H₃O₃ groups"}, {"frequency_cm-1": 738, "symmetry": "Bg", "relative_intensity": null, "raman_active": true, "kinetic_energy": "C 65%, H 25%", "motion": "bends C₃H₃O₃ groups"}, {"frequency_cm-1": 743, "symmetry": "Bu (⊥ b)", "relative_intensity": 3, "raman_active": false, "kinetic_energy": "C 65%, H 25%", "motion": "bends C₃H₃O₃ groups"}, {"frequency_cm-1": 743, "symmetry": "Au (∥ b)", "relative_intensity": 0, "raman_active": false, "kinetic_energy": "C 65%, H 25%", "motion": "bends C₃H₃O₃ groups"}, {"frequency_cm-1": 830, "symmetry": "Bu (⊥ b)", "relative_intensity": 6, "raman_active": false, "kinetic_energy": "O 60%, C 37%", "motion": "stretches C–C symmetrically"}, {"frequency_cm-1": 831, "symmetry": "Au (∥ b)", "relative_intensity": 0, "raman_active": false, "kinetic_energy": "O 62%, C 35%", "motion": "stretches C–C symmetrically"}, {"frequency_cm-1": 832, "symmetry": "Ag", "relative_intensity": null, "raman_active": true, "kinetic_energy": "O 62%, C 35%", "motion": "stretches C–C symmetrically"}, {"frequency_cm-1": 835, "symmetry": "Bg", "relative_intensity": null, "raman_active": true, "kinetic_energy": "O 63%, C 35%", "motion": "stretches C–C symmetrically"}, {"frequency_cm-1": 972, "symmetry": "Bu (⊥ b)", "relative_intensity": 0, "raman_active": false, "kinetic_energy": "H 49%, C 37%", "motion": "bends C₃H₃O₃ groups"}, {"frequency_cm-1": 973, "symmetry": "Au (∥ b)", "relative_intensity": 0, "raman_active": false, "kinetic_energy": "H 49%, C 36%", "motion": "bends C₃H₃O₃ groups"}, {"frequency_cm-1": 974, "symmetry": "Ag", "relative_intensity": null, "raman_active": true, "kinetic_energy": "H 49%, C 37%", "motion": "bends C₃H₃O₃ groups"}, {"frequency_cm-1": 974, "symmetry": "Bg", "relative_intensity": null, "raman_active": true, "kinetic_energy": "H 49%, C 37%", "motion": "bends C₃H₃O₃ groups"}, {"frequency_cm-1": 1019, "symmetry": "Bg", "relative_intensity": null, "raman_active": true, "kinetic_energy": "C 56%, H 42%", "motion": "bends C₃H₃O₃ groups"}, {"frequency_cm-1": 1019, "symmetry": "Ag", "relative_intensity": null, "raman_active": true, "kinetic_energy": "C 56%, H 42%", "motion": "bends C₃H₃O₃ groups"}, {"frequency_cm-1": 1024, "symmetry": "Bu (⊥ b)", "relative_intensity": 0, "raman_active": false, "kinetic_energy": "C 54%, H 43%", "motion": "bends C₃H₃O₃ groups"}, {"frequency_cm-1": 1024, "symmetry": "Au (∥ b)", "relative_intensity": 0, "raman_active": false, "kinetic_energy": "C 54%, H 44%", "motion": "bends C₃H₃O₃ groups"}, {"frequency_cm-1": 1188, "symmetry": "Bu (⊥ b)", "relative_intensity": 17, "raman_active": false, "kinetic_energy": "C 66%, H 23%"}, {"frequency_cm-1": 1198, "symmetry": "Au (∥ b)", "relative_intensity": 0, "raman_active": false, "kinetic_energy": "C 66%, H 24%"}, {"frequency_cm-1": 1203, "symmetry": "Ag", "relative_intensity": null, "raman_active": true, "kinetic_energy": "C 67%, H 24%"}, {"frequency_cm-1": 1203, "symmetry": "Bg", "relative_intensity": null, "raman_active": true, "kinetic_energy": "C 67%, H 24%"}, {"frequency_cm-1": 1352, "symmetry": "Bu (⊥ b)", "relative_intensity": 6, "raman_active": false, "kinetic_energy": "H 77%, C 21%", "motion": "bends C₃H₃O₃ groups"}, {"frequency_cm-1": 1355, "symmetry": "Au (∥ b)", "relative_intensity": 9, "raman_active": false, "kinetic_energy": "H 76%, C 23%", "motion": "bends C₃H₃O₃ groups"}, {"frequency_cm-1": 1375, "symmetry": "Ag", "relative_intensity": null, "raman_active": true, "kinetic_energy": "H 77%, C 21%", "motion": "bends C₃H₃O₃ groups"}, {"frequency_cm-1": 1375, "symmetry": "Bg", "relative_intensity": null, "raman_active": true, "kinetic_energy": "H 77%, C 21%", "motion": "bends C₃H₃O₃ groups"}, {"frequency_cm-1": 1397, "symmetry": "Bu (⊥ b)", "relative_intensity": 13, "raman_active": false, "kinetic_energy": "C 56%, O 40%", "motion": "stretches C–O symmetrically"}, {"frequency_cm-1": 1402, "symmetry": "Au (∥ b)", "relative_intensity": 2, "raman_active": false, "kinetic_energy": "C 52%, O 40%", "motion": "stretches C–O symmetrically"}, {"frequency_cm-1": 1403, "symmetry": "Ag", "relative_intensity": null, "raman_active": true, "kinetic_energy": "C 53%, O 39%", "motion": "stretches C–O symmetrically"}, {"frequency_cm-1": 1403, "symmetry": "Bg", "relative_intensity": null, "raman_active": true, "kinetic_energy": "C 52%, O 39%", "motion": "stretches C–O symmetrically"}, {"frequency_cm-1": 1427, "symmetry": "Ag", "relative_intensity": null, "raman_active": true, "kinetic_energy": "H 85%", "motion": "bends C₃H₃O₃ groups"}, {"frequency_cm-1": 1427, "symmetry": "Bg", "relative_intensity": null, "raman_active": true, "kinetic_energy": "H 85%", "motion": "bends C₃H₃O₃ groups"}, {"frequency_cm-1": 1430, "symmetry": "Bu (⊥ b)", "relative_intensity": 4, "raman_active": false, "kinetic_energy": "H 90%", "motion": "bends C₃H₃O₃ groups"}, {"frequency_cm-1": 1432, "symmetry": "Au (∥ b)", "relative_intensity": 3, "raman_active": false, "kinetic_energy": "H 86%", "motion": "bends C₃H₃O₃ groups"}, {"frequency_cm-1": 1453, "symmetry": "Bu (⊥ b)", "relative_intensity": 2, "raman_active": false, "kinetic_energy": "H 95%", "motion": "bends C₃H₃O₃ groups"}, {"frequency_cm-1": 1453, "symmetry": "Au (∥ b)", "relative_intensity": 0, "raman_active": false, "kinetic_energy": "H 95%", "motion": "bends C₃H₃O₃ groups"}, {"frequency_cm-1": 1455, "symmetry": "Bg", "relative_intensity": null, "raman_active": true, "kinetic_energy": "H 95%", "motion": "bends C₃H₃O₃ groups"}, {"frequency_cm-1": 1455, "symmetry": "Ag", "relative_intensity": null, "raman_active": true, "kinetic_energy": "H 95%", "motion": "bends C₃H₃O₃ groups"}, {"frequency_cm-1": 1635, "symmetry": "Ag", "relative_intensity": null, "raman_active": true, "kinetic_energy": "C 72%, O 28%", "motion": "stretches C–O antisymmetrically"}, {"frequency_cm-1": 1635, "symmetry": "Au (∥ b)", "relative_intensity": 100, "raman_active": false, "kinetic_energy": "C 72%, O 28%", "motion": "stretches C–O antisymmetrically"}, {"frequency_cm-1": 1655, "symmetry": "Bu (⊥ b)", "relative_intensity": 4, "raman_active": false, "kinetic_energy": "C 71%, O 29%", "motion": "stretches C–O antisymmetrically"}, {"frequency_cm-1": 1657, "symmetry": "Bg", "relative_intensity": null, "raman_active": true, "kinetic_energy": "C 71%, O 29%", "motion": "stretches C–O antisymmetrically"}, {"frequency_cm-1": 1724, "symmetry": "Ag", "relative_intensity": null, "raman_active": true, "kinetic_energy": "C 63%, O 35%", "motion": "stretches C–O"}, {"frequency_cm-1": 1724, "symmetry": "Bg", "relative_intensity": null, "raman_active": true, "kinetic_energy": "C 63%, O 35%", "motion": "stretches C–O"}, {"frequency_cm-1": 1734, "symmetry": "Au (∥ b)", "relative_intensity": 25, "raman_active": false, "kinetic_energy": "C 63%, O 35%", "motion": "stretches C–O"}, {"frequency_cm-1": 1734, "symmetry": "Bu (⊥ b)", "relative_intensity": 12, "raman_active": false, "kinetic_energy": "C 63%, O 35%", "motion": "stretches C–O"}, {"frequency_cm-1": 3019, "symmetry": "Bu (⊥ b)", "relative_intensity": 0, "raman_active": false, "kinetic_energy": "H 97%", "motion": "stretches C–H symmetrically"}, {"frequency_cm-1": 3019, "symmetry": "Au (∥ b)", "relative_intensity": 0, "raman_active": false, "kinetic_energy": "H 97%", "motion": "stretches C–H symmetrically"}, {"frequency_cm-1": 3019, "symmetry": "Ag", "relative_intensity": null, "raman_active": true, "kinetic_energy": "H 97%", "motion": "stretches C–H symmetrically"}, {"frequency_cm-1": 3019, "symmetry": "Bg", "relative_intensity": null, "raman_active": true, "kinetic_energy": "H 97%", "motion": "stretches C–H symmetrically"}, {"frequency_cm-1": 3086, "symmetry": "Ag", "relative_intensity": null, "raman_active": true, "kinetic_energy": "H 91%", "motion": "stretches C–H antisymmetrically"}, {"frequency_cm-1": 3086, "symmetry": "Bg", "relative_intensity": null, "raman_active": true, "kinetic_energy": "H 91%", "motion": "stretches C–H antisymmetrically"}, {"frequency_cm-1": 3086, "symmetry": "Au (∥ b)", "relative_intensity": 0, "raman_active": false, "kinetic_energy": "H 91%", "motion": "stretches C–H antisymmetrically"}, {"frequency_cm-1": 3086, "symmetry": "Bu (⊥ b)", "relative_intensity": 0, "raman_active": false, "kinetic_energy": "H 91%", "motion": "stretches C–H antisymmetrically"}, {"frequency_cm-1": 3134, "symmetry": "Au (∥ b)", "relative_intensity": 0, "raman_active": false, "kinetic_energy": "H 90%", "motion": "stretches C–H antisymmetrically"}, {"frequency_cm-1": 3134, "symmetry": "Bu (⊥ b)", "relative_intensity": 0, "raman_active": false, "kinetic_energy": "H 90%", "motion": "stretches C–H antisymmetrically"}, {"frequency_cm-1": 3134, "symmetry": "Ag", "relative_intensity": null, "raman_active": true, "kinetic_energy": "H 90%", "motion": "stretches C–H antisymmetrically"}, {"frequency_cm-1": 3134, "symmetry": "Bg", "relative_intensity": null, "raman_active": true, "kinetic_energy": "H 90%", "motion": "stretches C–H antisymmetrically"}]}, "structure": {"cell": {"a": 3.891, "b": 5.828, "c": 21.342, "beta": 95.84}, "sites": [["K", "4e", 0.1712, 0.1291, 0.1934], ["H", "4e", 0.2241, 0.709, 0.0012], ["H", "4e", 0.3224, 0.5789, 0.5617], ["H", "4e", 0.342, 0.2292, 0.9678], ["C", "4e", 0.3772, 0.5738, 0.093], ["C", "4e", 0.391, 0.7463, 0.5435], ["C", "4e", 0.4012, 0.114, 0.343], ["O", "4e", 0.2009, 0.0984, 0.5855], ["O", "4e", 0.3165, 0.1825, 0.8302], ["O", "4e", 0.3326, 0.5594, 0.8095]], "relaxed_in": "r²SCAN+rVV10", "starting_structure": "a measured one from the Crystallography Open Database"}, "ground_state": {"method": "r²SCAN+rVV10", "program": "dft", "energy_above_hull_meV_per_atom": 174, "magnetic_order": "none"}, "notes_on_the_results": {"notes": ["The Born charges, as means over directions and each element's atoms, are 1.21 for K, 0.08 for H, 0.68 for C and −1.17 for O. A line's dipole needn't follow from the mean Born charges, since their principal values run from −0.69 to 2.48 for C and from −2.10 to −0.51 for O.", "The lowest vibration at Γ, at 25 cm⁻¹, is too near zero to tell whether the crystal would distort.", "The remaining notes are on the crystal's structure and ground state.", "Its volume ends 6% smaller than in the measured structure from which it began. The calculation leaves out thermal and zero-point expansion."]}, "run_times": {"this_property": ["r²SCAN+rVV10 finite-difference Γ-point phonons with their ground state (40 atoms, 30 k-points): 4.8 min on 16 vCPUs (AMD EPYC).", "r²SCAN DFPT permittivity and Born charges with their ground state (40 atoms, 30 k-points, further k-points of its own for the field's response): 22 s on 16 vCPUs (Intel Xeon).", "Together these used 82 vCPU-minutes."]}}